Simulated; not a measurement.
{"series": "Mn on C's site in different crystals, at a charge of +2, as a scatterer of heat", "what_changes": "the host, in order of its own conductivity", "about": "These values are gathered from the members' own records, and the series may have further members that aren't given here. A pair of members is compared in the methods that have both. The methods disagree on it if two put it in opposite orders, each by more than any stated margin, and it's otherwise too close to tell if one is within that margin. Signs are counted likewise. A percentage is null where the mean size is within the margin. Agreement between methods doesn't show that they're right.", "quantities": [{"quantity": "the thermal resistivity that 1e20 defects per cm³ add at 300 K, in m K/kW", "methods_and_checks": ["Each value is from VASP's force constants in that method, our T-matrix for one defect, and phono3py's Boltzmann equation, with our own sum over the three lowest branches. HSE06 and PBEsol take part of their force constants from r²SCAN, so the three aren't independent. Scattering by free carriers is left out, and for dopants that give them the measured added resistivity is typically four times r²SCAN's. For other impurities r²SCAN's is typically off by a factor of 1.6, either way. Both missed our pass mark of 1.5. Defects nearly always lower the conductivity, so the tally of signs says little here."], "members": [{"member": "4H-SiC", "note": "It's at 2a (0, 0, 0.1874). In r²SCAN the guest has moved 1.4 Å off the site of the C that it replaces, so it isn't a plain substitution, and is more like an interstitial beside a vacancy.", "r²SCAN": 5.06, "HSE06": 4.88, "PBEsol": 5.89}, {"member": "3C-SiC", "note": "In r²SCAN the guest has moved 1.4 Å off the site of the C that it replaces, so it isn't a plain substitution, and is more like an interstitial beside a vacancy.", "r²SCAN": 4.44, "HSE06": 4.37, "PBEsol": 5.13}], "agreement": {"all methods": {"on_each_member's_sign": {"agree": 2, "disagree": 0}, "on_each_pair's_order": {"agree": 1, "disagree": 0}}, "HSE06 against r²SCAN": {"on_each_member's_sign": {"agree": 2, "disagree": 0}, "on_each_pair's_order": {"agree": 1, "disagree": 0}, "mean_difference": -0.125, "mean_absolute_difference_as_percent_of_the_mean_size": 2.6, "mean_absolute_difference_in_changes_between_members_as_percent_of_their_mean_size": 17.7}, "PBEsol against r²SCAN": {"on_each_member's_sign": {"agree": 2, "disagree": 0}, "on_each_pair's_order": {"agree": 1, "disagree": 0}, "mean_difference": 0.76, "mean_absolute_difference_as_percent_of_the_mean_size": 16.0, "mean_absolute_difference_in_changes_between_members_as_percent_of_their_mean_size": 22.6}}}, {"quantity": "the fall in the conductivity, as a mean over directions, at 300 K with 1e20 defects per cm³, in per cent", "methods_and_checks": ["Each value is from VASP's force constants in that method, our T-matrix for one defect, and phono3py's Boltzmann equation, with our own sum over the three lowest branches. HSE06 and PBEsol take part of their force constants from r²SCAN, so the three aren't independent. Scattering by free carriers is left out, and for dopants that give them the measured added resistivity is typically four times r²SCAN's. For other impurities r²SCAN's is typically off by a factor of 1.6, either way. Both missed our pass mark of 1.5. Defects nearly always lower the conductivity, so the tally of signs says little here."], "members": [{"member": "4H-SiC", "note": "It's at 2a (0, 0, 0.1874). In r²SCAN the guest has moved 1.4 Å off the site of the C that it replaces, so it isn't a plain substitution, and is more like an interstitial beside a vacancy.", "r²SCAN": 67.6, "HSE06": 68.9, "PBEsol": 70.9}, {"member": "3C-SiC", "note": "In r²SCAN the guest has moved 1.4 Å off the site of the C that it replaces, so it isn't a plain substitution, and is more like an interstitial beside a vacancy.", "r²SCAN": 67.9, "HSE06": 69.3, "PBEsol": 70.4}], "agreement": {"margin": 1.0, "all methods": {"on_each_member's_sign": {"agree": 2, "disagree": 0}, "on_each_pair's_order": {"agree": 0, "disagree": 0, "too_close_to_tell": 1}}, "HSE06 against r²SCAN": {"on_each_member's_sign": {"agree": 2, "disagree": 0}, "on_each_pair's_order": {"agree": 0, "disagree": 0, "too_close_to_tell": 1}, "mean_difference": 1.35, "mean_absolute_difference_as_percent_of_the_mean_size": 2.0, "mean_absolute_difference_in_changes_between_members_as_percent_of_their_mean_size": null}, "PBEsol against r²SCAN": {"on_each_member's_sign": {"agree": 2, "disagree": 0}, "on_each_pair's_order": {"agree": 0, "disagree": 0, "too_close_to_tell": 1}, "mean_difference": 2.9, "mean_absolute_difference_as_percent_of_the_mean_size": 4.3, "mean_absolute_difference_in_changes_between_members_as_percent_of_their_mean_size": null}}}, {"quantity": "the guest's mean stiffness against being moved alone, as a change in per cent from that of the atom that it replaces", "methods_and_checks": ["Each value is from VASP's force constants in that method, our T-matrix for one defect, and phono3py's Boltzmann equation, with our own sum over the three lowest branches. HSE06 and PBEsol take part of their force constants from r²SCAN, so the three aren't independent. Scattering by free carriers is left out, and for dopants that give them the measured added resistivity is typically four times r²SCAN's. For other impurities r²SCAN's is typically off by a factor of 1.6, either way. Both missed our pass mark of 1.5."], "members": [{"member": "4H-SiC", "note": "It's at 2a (0, 0, 0.1874). In r²SCAN the guest has moved 1.4 Å off the site of the C that it replaces, so it isn't a plain substitution, and is more like an interstitial beside a vacancy.", "r²SCAN": -17.0, "HSE06": -20.0, "PBEsol": -14.0}, {"member": "3C-SiC", "note": "In r²SCAN the guest has moved 1.4 Å off the site of the C that it replaces, so it isn't a plain substitution, and is more like an interstitial beside a vacancy.", "r²SCAN": -16.0, "HSE06": -18.0, "PBEsol": -12.0}], "agreement": {"margin": 2.0, "all methods": {"on_each_member's_sign": {"agree": 2, "disagree": 0}, "on_each_pair's_order": {"agree": 0, "disagree": 0, "too_close_to_tell": 1}}, "HSE06 against r²SCAN": {"on_each_member's_sign": {"agree": 2, "disagree": 0}, "on_each_pair's_order": {"agree": 0, "disagree": 0, "too_close_to_tell": 1}, "mean_difference": -2.5, "mean_absolute_difference_as_percent_of_the_mean_size": 15.2, "mean_absolute_difference_in_changes_between_members_as_percent_of_their_mean_size": null}, "PBEsol against r²SCAN": {"on_each_member's_sign": {"agree": 2, "disagree": 0}, "on_each_pair's_order": {"agree": 0, "disagree": 0, "too_close_to_tell": 1}, "mean_difference": 3.5, "mean_absolute_difference_as_percent_of_the_mean_size": 21.2, "mean_absolute_difference_in_changes_between_members_as_percent_of_their_mean_size": null}}}]}